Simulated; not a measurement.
{"formula": "AgMgAsO4", "space_group": "I-4", "property": "point defect", "of": {"defect": "Er on Ag's site"}, "method": {"name": "r²SCAN supercell at one k-point, searched from several starting structures in PBEsol, corrected for its size, and set against HSE06's band edges, with the 4f electrons of Er held in the core, as many as Er³⁺ has", "program": "VASP 6.6.1, with our DFT code for the band edges and the permittivity, and pydefect 0.10.1 for the correction", "known_error": "This sort of defect wasn't checked systematically, but donors' levels deeper than 0.1 eV were 0.4 eV from measured ones on average, and anion vacancies' 0.6 eV; any level at which the 4f shell of Er gains or loses an electron is missing, and so is any charge that needs one; formation energies were 0.5 eV off for Schottky and Frenkel pairs, nearly all in halides, and a like calculation of neutral oxygen vacancies was 0.8 eV off."}, "notes": ["Charges from +2 to 0 were calculated, in a supercell of 56 atoms whose images lie 10.5 Å apart. There, at one mean-value k-point, away from Γ, VASP relaxed twelve defect structures with PBEsol, and then, with r²SCAN, the best at each charge that the defect held. A relaxation stops, often at its first step in the second functional, once it is predicted to gain under 4 meV more in the first or 8 meV in the second, and that gain is counted. One that runs out of steps may have up to 50 meV left. The size correction (after Kumagai and Oba) uses a static permittivity of 5.5 to 7.8 by axis.", "The remaining notes are on the crystal's structure and ground state.", "r²SCAN puts Cu's and Ag's filled d levels too high, so such a compound's gap is typically 0.8 to 1.5 eV too narrow, and can close."], "caution": "Some of these results are doubtful; see the notes after them.", "structure": {"cell": {"a": 5.25, "c": 7.857}, "sites": [["Ag", "2a", 0, 0, 0], ["Mg", "2b", 0, 0, 0.5], ["As", "2c", 0, 0.5, 0.25], ["O", "8g", 0.1494, 0.2806, 0.3713]], "relaxed_in": "r²SCAN", "starting_structure": "a calculated one from the Alexandria database"}, "values": {"host_band_gap_eV": 3.52, "stable_charges": null, "transition_levels": [{"charges": "+2/+1", "above_valence_band_eV": null, "below_conduction_band_eV": null}, {"charges": "+1/0", "above_valence_band_eV": null, "below_conduction_band_eV": null}], "formation_energy_with_fermi_level_at_valence_band_top_eV": {"+2": -0.2, "+1": null, "0": 4.52}, "formation_energy_with_fermi_level_in_mid_gap_eV": null, "growth_for_these_energies": {"chemical_potentials_from_elements_at_0_K_eV": {"Er": -9.87, "Ag": 0.0}, "in_equilibrium_with": ["the phases into which the crystal would decompose, in its place", "elemental Ag", "solid AgMg₄(AsO₄)₃ (structure by analogy)", "solid Ag₃AsO₄ (structure by analogy)", "solid ErAsO₄ from the Materials Project", "solid MgAs₂O₆ (structure by analogy)"]}, "unpaired_electrons_outside_4f_shells": {"+2": 0, "+1": 1, "0": 0}}, "ground_state": {"method": "r²SCAN", "program": "our DFT code", "energy_above_hull_meV_per_atom": 55, "magnetic_order": "none"}, "notes_on_the_results": {"notes": ["Aligned by the mean electrostatic potential, HSE06's valence-band top lies 0.94 eV below r²SCAN's, and its conduction-band bottom 0.45 eV above r²SCAN's, whose gap is 2.12 eV with the supercell's settings. Unless it is said below, a deep level stays put while those edges move, so its depth changes by that edge's shift.", "The charges' crossing (+2/0) lies 2.36 eV above the valence-band top.", "At a charge of +2, it has 6 O at 2.29 to 2.35 Å, where Ag had 4 O at 2.40 Å, and lies 0.6 Å off the site. At a charge of 0, it has 5 O at 2.03 to 2.50 Å, where Ag had 4 O at 2.40 Å, and lies 0.6 Å off the site, and one O atom has moved 1.1 Å towards the defect's site. At a charge of +1 the defect has the localised electron. 25% of its orbital is on one As, with 53% in all on three O and 7% on one Ag nearby. The As's 4 bonds to O, of 1.68 to 1.74 Å, lengthen by between 0.06 and 0.16 Å. The As moves 0.36 Å relative to those neighbours.", "By these energies the crystal can't form from O₂ at 1000 K and 1 bar (−1.10 eV for O), so, of the growths that its competing phases allow, the one that needs the least of that gas is taken, whether or not it is the best. These energies put the crystal 55 meV per atom above its competing phases of other formulas, so it is taken as level with them, which narrows the chemical potentials' range or fixes them.", "The following capture's numbers are only for information, and aren't settled, since the energy of one of its two charges isn't. At a charge of +1 the defect can capture a hole from the valence-band top, which frees 2.09 eV. The atoms then move, by 18.4 amu^½ Å in mass-weighted distance, and give 1.99 eV to phonons, so the emission peaks at 0.10 eV. Of that relaxation, 0.45 eV is the correction for the cell's size, mostly for the ions' polarisation beyond it. The motion and its forces are only those within the cell. By the forces that set off that motion, the phonons' mean energy is 48 meV, and so the Huang–Rhys factor is 42. That makes the band 0.72 eV wide at half its height in the cold, and 0.85 eV at 300 K. The two states' parabolas cross 0.00 eV up, which is the classical barrier to capture without light. Any error in HSE06's gap passes into these energies.", "The 4f electrons of Er are held in the core, so any band edge, level or trapping that they would bring is left out. No run was made at a negative charge, since the search stops where PBEsol shows no level of the defect's own for more electrons, so such a state isn't ruled out.", "At a charge of +1 the electron is loosely trapped. In our tests such ones came out up to 1.1 eV deeper than in HSE06, so that charge's energy and levels aren't settled. That charge may be the lowest in mid-gap, so the energy there isn't settled.", "These numbers aren't settled, and are only for information. The charges that came out stable are +2, +1 and 0. With the Fermi level at the valence-band top, the formation energy came out at 1.88 eV at a charge of +1. A localised carrier's energy is from an orbital of the distorted cell without it, and moves with its band edge from r²SCAN to HSE06. Counted from the valence-band top, the runs put the level (+2/+1) at 2.09 eV and the level (+1/0) at 2.64 eV. In mid-gap the formation energy came out at 3.31 eV.", "With the Fermi level less than 0.10 eV above the valence-band top its energy is below zero, so it would form until it had pushed the Fermi level back. No growth is in equilibrium with so unstable a crystal. Its own atoms' chemical potentials are on average 0.06 eV higher than those that are used, and one element's may be many times that, which would shift the formation energies, but not the levels.", "Only the nearest neighbours are listed, so longer bonds may be left out. HSE06 often makes so wide a gap too narrow, by a few tenths of an eV or, in the widest, by over 2 eV, so levels may lie further from one edge or both than is given, and one just inside the true gap may be missed. The edges' error also passes into the formation energies of charged states, and of those with a shallow or localised carrier."]}, "run_times": {"this_property": ["Our DFT code, r²SCAN single point (7 atoms, 72 k-points): 6 s on 4 vCPUs (AMD EPYC).", "Our DFT code, HSE06 single point with band energies (7 atoms, 5×5×5 k-mesh, bands at 1 k-point): 24 s on 16 vCPUs (AMD EPYC).", "Our DFT code, r²SCAN single point with band energies (7 atoms, 6×6×6 k-mesh, bands at 4 k-points): 8 s on 4 vCPUs (AMD EPYC).", "Our DFT code, r²SCAN DFPT Γ-point phonons, permittivity and Born charges with their ground state (7 atoms, 5×5×5 k-mesh, further k-points of its own for the field's response): 15 s on 16 vCPUs (AMD EPYC).", "pydefect, finite-size charge corrections, 18 runs: 2 to 3 s each on 4 vCPUs (AMD EPYC), summing to 37 s.", "Its runs, timed or not, include those on the perfect crystal, and any on an element, but not those behind its hull of competing phases."]}}